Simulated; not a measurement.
{"formula": "MnV3S8", "space_group": "P6_3mc", "property": "lattice thermal conductivity", "of": {"temperature_K": 300}, "method": {"name": "the phonons' Boltzmann equation with three-phonon, four-phonon and isotope scattering but none by electrons or spins, and wave-like tunnelling between branches, on forces from r²SCAN", "program": "The DFT code, phono3py 4.13 and FourPhonon 1.3, with our own scripts for the force constants", "known_error": "In our test on six metals, against the lattice's part in published calculations that have the electrons' scattering, three came within 15% and three were about 2 to 4 times too high, and four carbides and nitrides that we checked for their high values were 4 to 9 times too high."}, "notes": ["The crystal is taken as perfectly ordered, and any mixing of its elements on one kind of site, as in a solid solution, would usually lower the conductivity, and greatly if their masses differ widely.", "The conductivity is a mean over directions, for the perfect lattice as it is at 0 K, whether or not that survives to this temperature.", "The force constants were fitted to the forces in 58 randomly displaced supercells, without the long-range forces of Born charges, which need a gap.", "The forces are those of the ferromagnetic state that was calculated, at 0 K. Heat that the spins carry is left out, and so is their scattering of phonons. That scattering would lower the lattice's part, above all where the spins are disordered.", "In r²SCAN the crystal has no gap, or one of under 0.1 eV. Heat that electrons carry, which is most of a good metal's, is left out, and so is their scattering of phonons. In our test, InAs, InSb and black phosphorus, whose calculated gaps are under 0.1 eV, came within 13% of their measured conductivities. Cu, TiC and θ-TaN came within 15% of the lattice's part in published calculations that have that scattering, but W was 4 times as high. Al was about 2 to 3.5 times as high as published even without it. TiN, HfN, TaC and NbC, which were checked for their high values, were 4 to 9 times as high as published lattice parts.", "The strongest bonds set the cubic forces' share, which says little of a loosely held atom.", "The carriers' medians are weighted by the heat that each mode carries, and that of the free path needn't be the product of the other two. These medians follow whichever modes still carry the heat, so more scattering can raise them.", "Branches are counted from the lowest at each wavevector.", "The phonons' mesh has 245 wavevectors, and a listed mode's share of the heat is that of all its equivalent wavevectors together. The modes nearest Γ also stand for the longer waves that the mesh misses, so their shares, and those of the lowest frequencies, depend on the mesh.", "Tunnelling between branches is in the conductivity, and is left out of the shares of the heat and of the medians.", "An element's sites are numbered in the order in which the structure lists them.", "The heat capacity and the diffusivity too are the vibrations' alone.", "The supercells' electrons are smeared by 0.2 eV, which weakens any anomaly that comes from the Fermi surface.", "Wavevectors q are in the reciprocal axes of the conventional cell.", "The remaining notes are on the crystal's structure and ground state.", "r²SCAN can give a metal moments that are too large, or that the real one lacks, and can choose the wrong order."], "caution": "The crystal's structure or ground state is in some doubt; see the notes after the results.", "values": {"conductivity_W_per_m_K": 4.0, "conductivity_by_axis_W_per_m_K": {"a": 3.9, "b": 3.9, "c": 4.1}, "isotopically_pure_conductivity_W_per_m_K": 4.0, "conductivity_in_100_nm_grains_W_per_m_K": 2.4, "conductivity_by_axis_within_one_100_nm_grain_W_per_m_K": {"a": 2.6, "b": 2.6, "c": 2.2}, "frequency_below_which_heat_is_carried_in_100_nm_grains_cm-1": {"50%": 58, "90%": 109}, "percent_of_heat_by_the_lowest_three_branches_in_100_nm_grains": 63, "lattice_thermal_diffusivity_mm2_per_s": 2.0, "isochoric_heat_capacity_MJ_per_m3_K": 2.03, "heat_carriers": {"median_free_path_nm": 57, "median_speed_km_per_s": 3.0, "median_lifetime_ps": 15, "percent_of_heat_capacity_that_carries_half_the_heat": 0.47}, "frequency_below_which_heat_is_carried_cm-1": {"50%": 50, "90%": 91}, "percent_of_heat_by_frequency_cm-1": {"0 to 40": 31, "40 to 60": 35, "60 to 80": 16, "80 to 100": 9, "100 to 120": 3, "120 to 140": 1, "over 140": 4}, "percent_of_heat_by_branch": {"1": 24, "2": 22, "3": 28, "4": 6, "5": 11, "6": 2, "7 to 72": 7}, "modes_that_carry_the_most_heat": [{"branch": 3, "at": "q = (1/7, 0, 0)", "equivalent_wavevectors": 6, "frequency_cm-1": 46, "speed_km_per_s": 5.4, "lifetime_ps": 23, "percent_of_heat": 8.2}, {"branch": 3, "at": "q = (1/7, 0, 1/5)", "equivalent_wavevectors": 12, "frequency_cm-1": 55, "speed_km_per_s": 5.1, "lifetime_ps": 15, "percent_of_heat": 7.8}, {"branch": 3, "at": "q = (0, 0, 1/5)", "equivalent_wavevectors": 2, "frequency_cm-1": 31, "speed_km_per_s": 5.0, "lifetime_ps": 100, "percent_of_heat": 7.7}, {"branch": 1, "at": "q = (1/7, 0, 1/5)", "equivalent_wavevectors": 12, "frequency_cm-1": 31, "speed_km_per_s": 3.0, "lifetime_ps": 38, "percent_of_heat": 6.5}, {"branch": 2, "at": "q = (1/7, 0, 1/5)", "equivalent_wavevectors": 12, "frequency_cm-1": 32, "speed_km_per_s": 3.0, "lifetime_ps": 24, "percent_of_heat": 4.4}, {"branch": 2, "at": "q = (1/7, 0, 0)", "equivalent_wavevectors": 6, "frequency_cm-1": 27, "speed_km_per_s": 3.1, "lifetime_ps": 36, "percent_of_heat": 4.3}, {"branch": 1, "at": "q = (1/7, 0, 0)", "equivalent_wavevectors": 6, "frequency_cm-1": 25, "speed_km_per_s": 3.1, "lifetime_ps": 35, "percent_of_heat": 4.1}, {"branch": 5, "at": "q = (1/7, 0, 2/5)", "equivalent_wavevectors": 12, "frequency_cm-1": 72, "speed_km_per_s": 4.3, "lifetime_ps": 12, "percent_of_heat": 3.3}], "heat_capacity_weighted_anharmonic_linewidth_percent_of_frequency": 2.1, "cubic_forces_at_classical_thermal_displacements_percent_of_harmonic": 18, "four_phonon_percent_of_heat_carrying_phonons_scattering": 5, "tunnelling_percent_of_conductivity": 6}, "structure": {"cell": {"a": 6.748, "c": 11.079}, "sites": [["Mn", "2b", "1/3", "2/3", 0], ["V", "6c", 0.1818, 0.8182, 0.2685], ["S", "2a", 0, 0, 0.1628], ["S", "2b", "1/3", "2/3", 0.403], ["S", "6c", 0.1694, 0.8306, 0.8732], ["S", "6c", 0.4897, 0.5103, 0.1307]], "relaxed_in": "r²SCAN", "starting_structure": "a calculated one from the Alexandria database"}, "ground_state": {"method": "r²SCAN", "program": "dft", "energy_above_hull_meV_per_atom": 70, "magnetic_order": "ferromagnetic"}, "notes_on_the_results": {"notes": ["The conductivity would be 5% higher without four-phonon scattering, and 1% lower in the relaxation-time approximation.", "Our own correction for the longest sound waves, which phono3py's mesh samples poorly, gives 18% of the conductivity.", "The grains' walls are taken to scatter every phonon. The conductivity in grains includes 0.22 W/(m K) of tunnelling, which was calculated again with the walls' scattering added to the modes' widths. The values by axis within one grain include tunnelling.", "Tunnelling isn't calculated again for the mean values without four-phonon scattering and with one isotope of each element, but is held at 0.22 W/(m K).", "By the fitted force constants, the lowest optical mode at Γ is 65 cm⁻¹, moving the atoms mostly perpendicular to c, with 53% of its kinetic energy on S (24% on S3 and 12% on S4) and 45% on V; and the lowest mode of the waves that double the cell, at A, is 43 cm⁻¹, moving the atoms mostly perpendicular to c, with 54% of its kinetic energy on S (22% on S3 and 17% on S4) and 37% on V. A mode can be low because its atoms are heavy, so these shares needn't show which atom is held most loosely.", "A separate calculation of its harmonic spectrum, by frozen waves, found no imaginary mode at its own wavevectors.", "The remaining notes are on the crystal's structure and ground state.", "The ground state's bands, in r²SCAN, touch or overlap only slightly, and that functional can close a real gap."]}, "run_times": {"this_property": ["Drawing of randomly displaced supercells: 2 s on 4 vCPUs (Intel Xeon).", "r²SCAN single point, 62 runs (spin-polarised): from 39 s (72 atoms, 18 k-points) to 8.6 min (120 atoms, 18 k-points) on 16 vCPUs, summing to 3.9 h.", "phono3py and FourPhonon, phonon Boltzmann transport with three-phonon scattering and randomly sampled four-phonon processes, after a fit of force constants to given forces (24 atoms, 245 three-phonon q-points): 4.3 min on 16 vCPUs (AMD EPYC).", "Together these used 63 vCPU-hours."]}}